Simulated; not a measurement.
{"material": "amorphous SiO₂/largely crystalline HfO₂ with an oxide layer of 75% Ag and 25% Ti", "family": "dipole layers between amorphous silica and largely crystalline hafnia", "design": {"dopant": "Ag", "codopant": "Ti", "share": 25}, "added_cations_1e14_per_cm2": {"Ag": 5.44, "Ti": 1.81}, "method": "Learned potentials made this structure. NEP89 quenched the two films, and PET-MAD relaxed them, and then, with every mass set to 25 u, melted the middle of the stack at 5000 K, held it at 3200 K for 4.5 ps, cooled it to 1400 K in 9 ps and then to 100 K, and relaxed it. r²SCAN at 500 eV (PAW, Γ point, dipole correction) then relaxed it for up to 12 steps, towards 0.12 eV/Å. Atoms tagged 0 stayed where the potentials put them, and those tagged 2 moved as one body. The undoped stacks' and crystalline oxides' values were calculated beforehand in the DFT code, with the same PAW files. A threshold shift is the vacuum step of a blank, which is the same stack with a layer of HfO₂, less this stack's.", "check_against_measurements": "This method missed its check: for six elements, differences between mean shifts were 0.32 V off, where 0.25 was allowed and predicting no change gives 0.44. That supports a large change's direction, and not its size. The other quantities are unchecked. No measured shift was compared for Ag. Measured with Ti alone, in other stacks: about +0.25 V for 1 nm of its oxide (Maeng et al., Applied Physics Letters 96, 082905, 2010).", "limits": "There is no silicon channel, gate metal or fixed charge, and the layer was put at the interface by hand. The potentials have no explicit long-range electrostatics. PET-MAD's energies favour large dipoles more than r²SCAN's do, so it probably exaggerates differences between layers. The slab's free faces can set its gap. The melt's height is fixed by an assumed volume for each oxide, which the added thickness mostly repeats.", "note": "This is one small glass. Its step scatters from glass to glass by 0.6 to 1.2 V, depending on the layer, so only the mean of many is a prediction. A state's shares are as the DFT code divides it among the atoms, and another division would give other shares.", "zero_of_the_shifts": "The blank only adds HfO₂ to HfO₂, which should shift nothing, yet its vacuum step lies 0.26 ± 0.05 V from that of the stack with no layer, for an unknown cause. So the zero of these shifts is unsure by about that much, and those from the blank were mostly more negative than the measured ones.", "threshold_shift_of_all_cells_V": {"mean": -0.882, "standard_error": 0.079, "cells": 122, "mean_from_the_stack_with_no_layer": -0.603}, "r2SCAN": {"vacuum_step_hafnia_less_silica_eV": -0.569, "slab_gap_eV": 2.19, "highest_filled_state_shares": {"O": 0.35, "Si": 0.03, "Hf": 0.0, "Ag": 0.62, "Ti": 0.01}, "lowest_empty_state_shares": {"O": 0.46, "Si": 0.05, "Hf": 0.05, "Ag": 0.4, "Ti": 0.04}, "threshold_shift_V": -1.327, "largest_force_left_eV_per_angstrom": 0.087, "dopants": {"Ag": {"effective_coordination_number": 2.96, "oxygen_bond_angstrom": 2.263, "share_of_its_oxygens_on_Si": 0.67, "share_of_its_oxygens_on_Hf": 0.44}, "Ti": {"effective_coordination_number": 3.88, "oxygen_bond_angstrom": 1.821, "share_of_its_oxygens_on_Si": 0.25, "share_of_its_oxygens_on_Hf": 0.75}}, "Si_O_Si_bridges": 43, "oxygens_on_one_Si": 10, "O_O_bonds": 0}, "structure_from_the_learned_potentials": {"cell_angstrom": [10.5, 10.5, 29.0], "elements": "O O O O Si Si O Si Si Si Si O O Si O O O O Si O O O Si O O O Si Si O Si Si Si Si O O O O Si O O O Si O Si O O O O Si O O O O O O Si Si O Si O O O O O Si O O O O Si O O Hf O O O O O O O O O O O O O O Hf O Hf O Hf O O Hf O O O O O Hf Hf O Hf O O O O O Hf O Hf Hf Hf O Hf O Hf O Hf O O O O O O Hf Hf Hf O Hf O O O Hf Hf Hf O O O O Hf Hf O Ag O O Ag O Ag O Ti Ti O O Ag O Ag Ag", "tags": "111001101011111101001001001001000101011101111011100000110100111010100101112111121122211222112212121121212222222112221212121211122212112121121112111111111111111", "positions_angstrom": [[1.861, 3.096, 10.579], [9.383, 5.567, 14.933], [0.854, 3.998, 13.478], [1.158, 9.436, 7.464], [10.282, 9.322, 8.27], [7.23, 5.634, 12.502], [4.521, 0.937, 14.591], [3.871, 9.848, 6.778], [1.132, 2.515, 14.149], [7.702, 5.45, 6.729], [3.791, 0.238, 9.679], [4.736, 7.43, 11.263], [3.115, 5.427, 13.194], [9.652, 6.679, 13.768], [6.329, 6.151, 13.703], [7.44, 1.433, 12.386], [6.388, 6.367, 6.53], [0.052, 1.34, 10.904], [8.786, 3.986, 9.122], [4.925, 8.612, 6.608], [10.263, 4.519, 9.452], [4.45, 1.598, 9.099], [5.206, 7.167, 7.291], [8.162, 0.169, 10.248], [5.641, 7.363, 8.856], [8.546, 9.056, 5.69], [4.541, 9.83, 14.824], [4.771, 2.083, 7.586], [7.656, 3.997, 5.995], [1.273, 4.483, 10.03], [1.164, 9.407, 5.852], [3.706, 4.853, 8.186], [9.131, 0.048, 6.093], [4.685, 5.108, 9.498], [3.899, 6.18, 7.251], [8.09, 3.32, 10.407], [9.299, 10.493, 7.723], [7.061, 2.874, 11.62], [6.698, 9.202, 12.085], [4.493, 9.102, 13.354], [9.624, 7.906, 7.809], [9.704, 0.008, 10.769], [1.226, 5.512, 11.27], [7.662, 10.443, 11.82], [4.714, 9.981, 10.747], [0.422, 7.996, 5.444], [2.443, 0.556, 10.509], [6.727, 5.89, 10.97], [5.419, 6.417, 10.164], [3.931, 3.467, 7.354], [6.352, 2.299, 7.454], [4.395, 0.877, 6.543], [0.125, 0.099, 5.386], [2.744, 9.601, 5.593], [9.223, 9.93, 12.23], [1.601, 1.677, 11.29], [9.46, 7.758, 6.174], [9.227, 8.052, 14.535], [7.792, 2.586, 6.8], [8.871, 6.288, 5.954], [7.467, 4.025, 12.753], [5.552, 2.831, 11.237], [8.728, 6.361, 12.457], [8.246, 1.367, 5.811], [5.097, 8.891, 11.88], [8.867, 2.793, 8.012], [2.064, 2.603, 15.501], [2.251, 5.004, 8.885], [7.91, 5.144, 8.335], [1.589, 5.352, 12.903], [3.472, 9.816, 8.366], [10.473, 9.359, 9.878], [1.776, 2.681, 17.54], [0.751, 7.665, 16.3], [1.322, 9.58, 23.611], [3.847, 6.702, 15.495], [9.704, 6.237, 18.198], [5.851, 0.391, 18.698], [5.372, 5.998, 19.826], [6.564, 6.082, 23.614], [3.394, 9.643, 19.9], [2.78, 4.341, 17.854], [1.636, 7.83, 21.794], [9.38, 9.585, 23.561], [9.376, 6.089, 23.568], [5.831, 9.502, 15.793], [5.408, 2.777, 19.467], [5.417, 0.832, 23.182], [4.167, 4.34, 21.601], [8.009, 6.086, 22.092], [8.15, 6.154, 20.007], [5.425, 5.61, 15.445], [4.167, 0.833, 21.596], [6.892, 4.334, 21.798], [6.974, 2.26, 18.33], [6.891, 0.834, 21.798], [2.929, 6.111, 20.008], [4.123, 6.092, 23.559], [8.533, 8.485, 17.6], [2.853, 2.607, 19.906], [5.421, 4.334, 23.185], [4.077, 1.016, 19.426], [6.891, 7.834, 21.8], [4.103, 4.41, 19.333], [1.64, 0.832, 21.794], [9.419, 0.834, 21.608], [9.378, 2.584, 23.562], [6.566, 9.584, 23.614], [1.637, 4.336, 21.788], [2.755, 9.582, 22.078], [4.124, 9.585, 23.551], [9.641, 0.58, 19.421], [9.239, 7.006, 16.358], [0.174, 0.832, 23.189], [9.418, 4.336, 21.609], [5.416, 7.833, 23.186], [3.142, 9.414, 15.554], [0.175, 4.333, 23.189], [8.289, 0.699, 17.879], [0.172, 7.831, 23.192], [7.74, 4.192, 18.17], [1.321, 6.079, 23.612], [8.171, 9.55, 19.976], [1.321, 2.586, 23.605], [8.506, 2.464, 19.9], [0.694, 1.1, 18.264], [6.825, 9.618, 17.516], [2.757, 6.084, 22.08], [8.007, 9.584, 22.09], [4.124, 2.585, 23.55], [9.294, 4.377, 19.414], [6.565, 2.584, 23.609], [5.936, 8.059, 18.451], [0.216, 9.324, 19.493], [8.009, 2.584, 22.088], [4.188, 7.748, 19.514], [2.756, 2.585, 22.076], [3.052, 7.767, 17.898], [3.604, 1.61, 17.476], [9.419, 7.831, 21.608], [0.192, 3.668, 18.344], [9.347, 7.974, 19.497], [6.732, 6.042, 18.363], [4.166, 7.832, 21.598], [8.588, 3.261, 14.733], [7.176, 6.44, 16.402], [6.243, 2.132, 16.5], [4.28, 4.029, 12.275], [1.846, 1.688, 12.883], [9.883, 10.17, 14.587], [10.257, 1.786, 14.563], [4.551, 2.238, 15.836], [2.61, 7.78, 16.188], [5.265, 4.994, 17.511], [4.792, 3.793, 14.991], [0.795, 9.811, 17.035], [0.719, 6.676, 13.375], [10.183, 7.207, 10.758], [1.301, 6.078, 18.599]]}, "structure_after_r2SCAN": {"cell_angstrom": [10.5, 10.5, 29.0], "elements": "O O O O Si Si O Si Si Si Si O O Si O O O O Si O O O Si O O O Si Si O Si Si Si Si O O O O Si O O O Si O Si O O O O Si O O O O O O Si Si O Si O O O O O Si O O O O Si O O Hf O O O O O O O O O O O O O O Hf O Hf O Hf O O Hf O O O O O Hf Hf O Hf O O O O O Hf O Hf Hf Hf O Hf O Hf O Hf O O O O O O Hf Hf Hf O Hf O O O Hf Hf Hf O O O O Hf Hf O Ag O O Ag O Ag O Ti Ti O O Ag O Ag Ag", "tags": "111001101011111101001001001001000101011101111011100000110100111010100101112111121122211222112212121121212222222112221212121211122212112121121112111111111111111", "positions_angstrom": [[1.748, 3.165, 10.583], [9.226, 5.827, 14.998], [0.694, 4.175, 13.344], [1.158, 9.436, 7.464], [10.282, 9.322, 8.27], [7.148, 5.673, 12.513], [4.247, 1.216, 14.451], [3.871, 9.848, 6.778], [0.922, 2.709, 14.052], [7.702, 5.45, 6.729], [3.757, 0.262, 9.676], [4.7, 7.478, 11.268], [3.015, 5.566, 13.094], [9.558, 6.826, 13.747], [6.192, 6.227, 13.651], [7.364, 1.47, 12.334], [6.388, 6.367, 6.53], [-0.005, 1.336, 10.782], [8.786, 3.986, 9.122], [4.925, 8.612, 6.608], [10.247, 4.583, 9.387], [4.45, 1.598, 9.099], [5.206, 7.167, 7.291], [8.095, 0.15, 10.207], [5.641, 7.363, 8.856], [8.546, 9.056, 5.69], [4.301, 10.116, 14.722], [4.771, 2.083, 7.586], [7.656, 3.997, 5.995], [1.239, 4.572, 10.028], [1.164, 9.407, 5.852], [3.706, 4.853, 8.186], [9.131, 0.048, 6.093], [4.674, 5.134, 9.493], [3.899, 6.18, 7.251], [8.107, 3.364, 10.429], [9.299, 10.493, 7.723], [7.024, 2.935, 11.616], [6.654, 9.242, 12.098], [4.397, 9.273, 13.314], [9.624, 7.906, 7.809], [9.647, -0.004, 10.718], [1.127, 5.67, 11.194], [7.614, 10.48, 11.794], [4.692, 10.007, 10.723], [0.422, 7.996, 5.444], [2.426, 0.634, 10.513], [6.701, 5.939, 10.96], [5.378, 6.45, 10.176], [3.931, 3.467, 7.354], [6.352, 2.299, 7.454], [4.395, 0.877, 6.543], [0.125, 0.099, 5.386], [2.744, 9.601, 5.593], [9.178, 9.996, 12.204], [1.505, 1.728, 11.255], [9.46, 7.758, 6.174], [9.053, 8.249, 14.364], [7.792, 2.586, 6.8], [8.871, 6.288, 5.954], [7.406, 4.075, 12.766], [5.531, 2.941, 11.182], [8.648, 6.394, 12.459], [8.246, 1.367, 5.811], [5.053, 8.948, 11.884], [8.867, 2.793, 8.012], [1.811, 2.878, 15.418], [2.251, 5.004, 8.885], [7.91, 5.144, 8.335], [1.483, 5.522, 12.823], [3.472, 9.816, 8.366], [10.422, 9.327, 9.874], [1.424, 3.1, 17.459], [0.437, 8.08, 16.233], [0.945, 10.041, 23.512], [3.523, 7.009, 15.361], [9.378, 6.666, 18.081], [5.511, 0.83, 18.685], [4.983, 6.437, 19.715], [6.188, 6.542, 23.515], [3.02, 10.086, 19.798], [2.377, 4.788, 17.766], [1.26, 8.29, 21.696], [9.003, 10.046, 23.463], [8.999, 6.55, 23.47], [5.539, 9.861, 15.766], [5.035, 3.23, 19.38], [5.04, 1.293, 23.084], [3.79, 4.8, 21.502], [7.632, 6.546, 21.993], [7.778, 6.609, 19.891], [5.093, 5.898, 15.347], [3.79, 1.293, 21.497], [6.515, 4.795, 21.699], [6.603, 2.715, 18.255], [6.514, 1.294, 21.699], [2.55, 6.577, 19.899], [3.746, 6.553, 23.46], [8.201, 8.917, 17.486], [2.483, 3.059, 19.798], [5.044, 4.794, 23.087], [3.726, 1.452, 19.343], [6.514, 8.294, 21.702], [3.722, 4.846, 19.222], [1.263, 1.293, 21.695], [9.042, 1.294, 21.509], [9.002, 3.044, 23.464], [6.189, 10.044, 23.515], [1.26, 4.797, 21.69], [2.378, 10.042, 21.979], [3.747, 10.045, 23.452], [9.286, 1.039, 19.348], [8.874, 7.417, 16.246], [-0.203, 1.292, 23.09], [9.041, 4.797, 21.51], [5.039, 8.294, 23.088], [2.856, 9.715, 15.368], [-0.202, 4.793, 23.091], [7.954, 1.166, 17.805], [-0.205, 8.291, 23.094], [7.376, 4.635, 18.078], [0.944, 6.539, 23.513], [7.806, 10.005, 19.856], [0.944, 3.046, 23.506], [8.134, 2.916, 19.816], [0.383, 1.518, 18.221], [6.514, 10.082, 17.492], [2.38, 6.544, 21.982], [7.63, 10.044, 21.991], [3.747, 3.045, 23.451], [8.941, 4.822, 19.301], [6.188, 3.044, 23.511], [5.612, 8.51, 18.399], [-0.155, 9.772, 19.436], [7.632, 3.044, 21.99], [3.835, 8.215, 19.407], [2.379, 3.046, 21.977], [2.761, 8.174, 17.759], [3.255, 2.001, 17.404], [9.042, 8.291, 21.509], [-0.211, 4.065, 18.201], [8.988, 8.415, 19.396], [6.347, 6.481, 18.266], [3.789, 8.293, 21.499], [8.519, 3.595, 14.92], [6.83, 6.843, 16.301], [5.878, 2.414, 16.443], [4.19, 4.104, 12.217], [1.649, 1.793, 12.857], [9.792, 10.376, 14.527], [10.027, 2.016, 14.448], [4.196, 2.506, 15.733], [2.295, 8.116, 16.052], [4.912, 5.386, 17.408], [4.464, 4.077, 14.957], [0.548, 10.183, 17.047], [0.623, 6.822, 13.366], [9.607, 6.943, 10.413], [0.864, 6.574, 18.685]]}, "run_times": ["melt and quench of 2 cells with the learned potential PET-MAD, 64 runs (159 atoms): 2,038 to 5,096 s each on 4 vCPUs (AMD EPYC, Intel Xeon).", "r²SCAN relaxation, 122 runs (159 atoms): 91 to 1,051 s each on 16 vCPUs (AMD EPYC, Intel Xeon).", "HSE06 single point, 4 runs (159 atoms): 439 to 852 s each on 16 vCPUs (AMD EPYC, Intel Xeon)."]}